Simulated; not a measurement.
{"formula": "Ba2Zn3Sn4Ge", "space_group": "P-4m2", "property": "orbital make-up of the electronic states", "method": {"name": "r²SCAN, with Löwdin's projections of the states", "program": "our DFT code", "known_error": "In our tests on 61 crystals, our DFT code and VASP agreed within 0.05 eV on a centre and 1 point on a share nine times in ten, but another choice of orbitals often changes a share by 10 to 60% of itself, and typically moves a centre by 0.1 eV, or by 0.3 for an early metal's d and 0.7 for a metal's p."}, "notes": ["Our DFT code projects the states on free atoms' orbitals, made orthogonal by Löwdin's method, and our own script averages over energy, so counts and shares are approximate.", "A shell's centre is the mean energy of the middle 80% of its filled states, over all its element's atoms, and its marks are the means around their 10% and 90% points. Its count includes its share of the bonds, so a formally empty shell has one too.", "In our tests against measurement (in arXiv:1505.05245 and arXiv:2007.11150), r²SCAN put the d states of Zn and Cd 1.6 to 3.2 eV too high.", "Energies are from the Fermi level, and states are counted down to −17 eV. A shell may have gaps between its marks, so its centre is a mean and needn't be a level. Weight in a distant band can pull a mark far out, and the centre too.", "Densities of states are of both spins, and are converged to about 5%, except beside narrow peaks and in dips. Those at the Fermi level are averaged over about 0.1 eV, so beside a steep edge they take in its tail.", "The rest of the states lies in shells that aren't named, such as most elements' outer s, or in no orbital, as between the atoms. Most metals' empty p shells aren't projected on, so their neighbours' counts and shares take in part of that weight.", "The empty d shell of Ba is projected on for the shares, and not for the counts.", "The d shell of Ba is wide enough to take in part of the neighbours' states, so its weight at the Fermi level can be too high.", "These states are calculated without spin–orbit coupling, which would split Ba 5p and Sn 5p."], "structure": {"cell": {"a": 4.904, "c": 10.905}, "sites": [["Ba", "2g", 0, 0.5, 0.2436], ["Zn", "1a", 0, 0, 0], ["Zn", "2g", 0, 0.5, 0.6286], ["Sn", "1c", 0.5, 0.5, 0.5], ["Sn", "1d", 0, 0, 0.5], ["Sn", "2g", 0, 0.5, 0.8752], ["Ge", "1b", 0.5, 0.5, 0]], "relaxed_in": "r²SCAN", "starting_structure": "a calculated one from the Alexandria database"}, "values": {"filled_shells": {"Ba 5p": {"electrons_per_atom": 6.0, "centre_eV": -14.18, "lower_mark_eV": -14.3, "upper_mark_eV": -13.8}, "Zn 3d": {"electrons_per_atom": 10.0, "centre_eV": -7.69, "lower_mark_eV": -8.0, "upper_mark_eV": -7.4}, "Sn 5s": {"electrons_per_atom": 1.7, "centre_eV": -7.38, "lower_mark_eV": -9.9, "upper_mark_eV": -3.0}, "Sn 5p": {"electrons_per_atom": 3.5, "centre_eV": -2.73, "lower_mark_eV": -7.0, "upper_mark_eV": -0.7}, "Ge 4s": {"electrons_per_atom": 1.6, "centre_eV": -8.44, "lower_mark_eV": -10.7, "upper_mark_eV": -2.7}, "Ge 4p": {"electrons_per_atom": 2.9, "centre_eV": -3.59, "lower_mark_eV": -8.3, "upper_mark_eV": -1.0}}, "states_at_the_fermi_level_per_eV_per_atom": 0.26, "mean_states_per_eV_per_atom_in_ranges_from_the_fermi_level": {"−1.5 to 0 eV": 0.37, "−0.3 to 0 eV": 0.29, "0 to 0.3 eV": 0.25, "0 to 1.5 eV": 0.4}, "shares_at_the_fermi_level_percent": {"Sn 5p": 50, "Ba 5d": 15, "Ge 4p": 10, "Sn 5s": 8, "Ge 4s": 3, "Zn 3d": 1, "the rest": 13}, "states_at_the_fermi_level_per_eV_per_atom_of_its_element": {"Ba 5d": 0.2, "Zn 3d": 0.008, "Sn 5s": 0.05, "Sn 5p": 0.33, "Ge 4s": 0.077, "Ge 4p": 0.27}}, "ground_state": {"method": "r²SCAN", "program": "our DFT code", "energy_above_hull_meV_per_atom": 34, "magnetic_order": "none"}, "notes_on_the_results": {"notes": ["Within 1.5 eV of the Fermi level the density of states, per eV and atom and averaged over about 0.1 eV, is highest (0.64) at +1.25 eV. Within 1.5 eV of the Fermi level it is lowest (0.19) at +0.30 eV."]}, "run_times": {"this_property": ["Our DFT code, r²SCAN single point with density of states, 2 runs (10 atoms, 196 k-points, 1,176-point k-mesh for the density of states): 34 to 40 s each on 16 vCPUs (AMD EPYC).", "Of these, the runs added for the analysis of the shells (methods run: r²SCAN) used 11 vCPU-minutes.", "Of these, the runs added for the analysis of the Fermi level (methods run: r²SCAN) used 9.1 vCPU-minutes.", "A calculation may also rest on runs that weren't added for it."]}}